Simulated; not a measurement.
{"material": "amorphous Ga₀.₆Nb₀.₄O₁.₉ on GaN", "family": "amorphous insulators on GaN and silicon carbide", "design": {"channel": "GaN", "host": "Ga", "guest": "Nb", "share": 0.4, "nitrogen": 0}, "what": "band alignment of amorphous Ga₀.₆Nb₀.₄O₁.₉ on GaN(0001)", "method": "The line-up is the mean of 10 stacks in r²SCAN, and the insulator's edges are the median of 6 vibrating cells in dielectric-dependent PBE0. All were quenched with the learned potential PET-MAD. The channel's edges are HSE06's, with spin–orbit coupling. The code is our DFT code, but for the channel's lattice and spin–orbit shift and the permittivity, which are VASP's. The interfaces are abrupt, with no interlayer. A stack has a gap if r²SCAN gives it over 0.3 eV at its one k-point. The others are averaged in, and the barriers are unsound if they are the majority. The optical permittivity is from r²SCAN in VASP.", "check_against_measurements": {"summary": "Barriers for holes were compared with 18 photoemission values from three groups, mostly of simple oxides on GaN. A change of insulator within one group's values was 0.63 eV off, against 1.03 eV for predicting no change, but among the metal oxides alone it was hardly better than predicting no change. Barriers for electrons failed the same check (1.6 eV off, no better than no change), and oxynitrides, the interface's own dipole and the other properties are unchecked.", "properties": {"barrier for holes": {"bar": "missed, with an error in a change of 0.63 eV, where 0.5 was allowed and predicting no change gives 1.03", "least_change_taken_as_resolved": "0.65 eV"}}, "failed": {"barrier for electrons": "an error in a change of 1.63 eV, against a bar of 0.50 and 1.60 for predicting no change"}}, "known_limit": "Against 12 measured cases on GaN and SiC, ten of this method's conduction edges were within about 0.8 eV, as often high as low. MgO's was about 3 eV too low, and that of an oxide of Al and Ti 1.5 eV too high. So a change in the barrier for electrons between insulators was no better than predicting none.", "caveats": ["By our own rule, a cell is partly crystallised if its cations' strongest Bragg peak is over half a perfect crystal's. Glassy ones have 0.15 to 0.4 of it, and some lie between.", "The hybrid's gaps of these glasses can miss those of real films by about 2 eV either way. Silica's is 9.9 eV against a measured 8.9 (Afanas'ev and Stesmans, 2000), and MgO's barriers on GaN are 2.3 eV for holes and 0.1 for electrons, against a measured 1.2 and 2.8 (Supardan and colleagues, 2019)."], "against_photoemission": "This very pair wasn't compared. In the check's Ga₂O₃ on GaN, the insulator's conduction edge over the channel's valence edge is 0.38 eV below one group's measured value, and the barrier for holes is within 0.1 eV of one group's measured value. This design may miss by another amount.", "percent_of_stacks_with_a_gap": 100.0, "channel_gap_ev": 3.154, "values": {"electron_barrier_ev": 1.182, "hole_barrier_ev": 1.338, "insulator_gap_ev": 5.675, "density_g_cm3": 4.252, "optical_permittivity": 3.508}, "standard_errors_of_sampling": {"electron_barrier_ev": 0.077, "hole_barrier_ev": 0.077, "insulator_gap_ev": 0.053, "density_g_cm3": 0.076, "optical_permittivity": 0.074}, "partly_crystallised_but_counted_with_the_rest": {"stacks": "0 of 10", "cells_of_the_glass": "0 of 6"}, "definitions": "The barrier for holes is the channel's valence edge less the insulator's, and that for electrons is the insulator's conduction edge less the channel's. By our own rule, the glass's valence edge passes over one filled level for every 20 anions, which in oxides usually puts it 0.2 to 0.7 eV under the highest, and with nitrogen can put it further. Its conduction edge passes over up to as many empty levels that are spread over fewer than ten atoms.", "run_times": ["r²SCAN and HSE06 on the channel's crystal in our DFT code (4 atoms): 11 s on 16 vCPUs (Intel Xeon).", "melt, quench and vibrations of the glass with PET-MAD, 6 runs (110 atoms): 2,118 to 2,703 s each on 4 vCPUs (AMD EPYC).", "r²SCAN relaxation of the glass in our DFT code, 6 runs (110 atoms): 186 to 774 s each on 16 vCPUs (AMD EPYC, Intel Xeon).", "levels of the glass in our DFT code, once with HSE06 and twice with dielectric-dependent PBE0, 6 runs (110 atoms): 382 to 676 s each on 16 vCPUs (AMD EPYC, Intel Xeon).", "melt and quench of the insulator on the channel with PET-MAD, 10 runs (293 atoms): 808 to 1,729 s each on 16 vCPUs (AMD EPYC, Intel Xeon).", "r²SCAN relaxation of the stack in our DFT code, 10 runs (383 atoms): 372 to 898 s each on 16 vCPUs (AMD EPYC, Intel Xeon)."]}